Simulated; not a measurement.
{"formula": "Sc12GaAl3", "space_group": "P4/mmm", "property": "electric field gradients and quadrupole couplings", "method": {"name": "r²SCAN", "program": "dft", "known_error": "In our tests on 74 crystals, none a known magnet or with a U, 83 quadrupole couplings lay typically 10% from the measured ones, but small ones can be far off, and in four salts with nearly degenerate d orbitals Fe's Mössbauer splittings were mostly 1.6 to 3 times too large."}, "notes": ["The gradients are for atoms at rest. Vzz is the tensor's principal value of largest size. A coupling is the size of eQVzz/h, for the isotope's tabulated quadrupole moment Q (Stone, IAEA, INDC(NDS)-0833, 2021). A site's number counts its element's sites in the structure's order.", "The gradients are those of the magnetic state, whose order, uneven filling of the orbitals or slight distortion can give a site a gradient or an asymmetry that the structure's symmetry forbids. Where it makes a site's atoms differ, the largest is given. An NQR line leaves out the hyperfine field of that order, which would split it.", "The remaining notes are on the crystal's structure and ground state.", "r²SCAN can give a metal moments that are too large, or that the real one lacks, and can choose the wrong order."], "caution": "Some of these results are doubtful; see the notes after them.", "structure": {"cell": {"a": 4.428, "c": 17.714}, "sites": [["Sc", "1a", 0, 0, 0], ["Sc", "1b", 0, 0, 0.5], ["Sc", "2g", 0, 0, 0.2484], ["Sc", "4i", 0, 0.5, 0.1232], ["Sc", "4i", 0, 0.5, 0.3744], ["Ga", "1c", 0.5, 0.5, 0], ["Al", "1d", 0.5, 0.5, 0.5], ["Al", "2h", 0.5, 0.5, 0.2488]], "relaxed_in": "r²SCAN", "starting_structure": "a calculated one from the Alexandria database"}, "values": {"sites": {"Sc1": {"Vzz_1e21_V_per_m2": -1.54, "asymmetry": 0.0, "isotope": "45Sc", "quadrupole_coupling_size_MHz": 8.17, "highest_NQR_line_MHz": 1.75}, "Sc2": {"Vzz_1e21_V_per_m2": -0.73, "asymmetry": 0.0, "isotope": "45Sc", "quadrupole_coupling_size_MHz": 3.88, "highest_NQR_line_MHz": 0.83}, "Sc3": {"Vzz_1e21_V_per_m2": -0.79, "asymmetry": 0.0, "isotope": "45Sc", "quadrupole_coupling_size_MHz": 4.22, "highest_NQR_line_MHz": 0.905}, "Sc4": {"Vzz_1e21_V_per_m2": -1.13, "asymmetry": 0.1, "isotope": "45Sc", "quadrupole_coupling_size_MHz": 6.0, "highest_NQR_line_MHz": 1.28}, "Sc5": {"Vzz_1e21_V_per_m2": -0.74, "asymmetry": 0.18, "isotope": "45Sc", "quadrupole_coupling_size_MHz": 3.96, "highest_NQR_line_MHz": 0.846}, "Ga": {"Vzz_1e21_V_per_m2": 0.22, "asymmetry": 0.0, "isotope": "69Ga", "quadrupole_coupling_size_MHz": 0.919, "highest_NQR_line_MHz": 0.46}, "Al1": {"Vzz_1e21_V_per_m2": 0.0}, "Al2": {"Vzz_1e21_V_per_m2": -0.05, "asymmetry": 0.0, "Vzz_axis": "along c", "isotope": "27Al", "quadrupole_coupling_size_MHz": 0.163, "highest_NQR_line_MHz": 0.049}}}, "ground_state": {"method": "r²SCAN", "program": "dft", "energy_above_hull_meV_per_atom": 40, "magnetic_order": "ferromagnetic"}, "notes_on_the_results": {"notes": ["By Löwdin's projections, Al2's p orbital along the axis of Vzz holds 0.98 electrons, and the two across it 0.97 each on average. These counts move charge from anions to cations, so they compare only between sites with like neighbours, and to about 0.03 electron. In our tests an imbalance of under 0.2 electron followed the gradient poorly.", "At Al1, Vzz is under 0.005 in size, and is counted as zero.", "At Sc1, Sc2, Sc3, Sc4, Sc5 and Ga, a coarser mesh of k-points may change the gradient by up to a quarter, or by 0.04 × 10²¹ V/m² where it is small."]}, "run_times": {"this_property": ["r²SCAN single point with electric field gradients, 2 runs (16 atoms, spin-polarised): 37 s (256 k-points) and 46 s (600 k-points) on 16 vCPUs (AMD EPYC).", "r²SCAN single point (16 atoms, 676 k-points, spin-polarised): 72 s on 16 vCPUs (AMD EPYC).", "Together these used 41 vCPU-minutes."]}}